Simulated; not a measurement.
{"formula": "TaSi2", "space_group": "P6_222", "property": "core-level shift in X-ray photoemission", "of": {"line": "Ta 4f", "reference": "tantalum, in space group 229"}, "method": {"name": "r²SCAN without spin–orbit coupling, with a core electron lifted to the Fermi level on one atom in a supercell of 54 atoms, and the valence electrons relaxed (ΔSCF). Our own script subtracts the reference crystal's result", "program": "VASP 6.6.1", "known_error": "In our tests on 43 lines of metals it missed the measured shifts by 0.3 eV on average, and Pd's and Pt's in intermetallics were about 0.6 too high."}, "notes": ["A positive shift is a higher binding energy than the reference's. The initial-state part is from the level's depth in the ground state, and the screening part is positive where the hole is screened less well than in the reference. Satellites, vibrations and surfaces are left out.", "The level's depth is from the crystal's own cell, and the screening part from two runs of the supercell with the same settings, with the hole and without. There the hole's atom is a species of its own, and the others may have softer PAW files.", "The reference was calculated at its measured structure."], "structure": {"cell": {"a": 4.78, "c": 6.555}, "sites": [["Ta", "3c", 0.5, 0, 0], ["Si", "6i", 0.1583, 0.3166, 0]], "relaxed_in": "r²SCAN", "starting_structure": "a calculated one from the Materials Project"}, "values": {"binding_energy_from_the_fermi_level_eV": 22.42, "binding_energy_shift_eV": 0.82, "initial_state_part_eV": 0.68, "screening_part_eV": 0.14, "counted_from": "the Fermi level", "reference_counted_from": "the Fermi level"}, "ground_state": {"method": "r²SCAN", "program": "our DFT code", "energy_above_hull_meV_per_atom": 0, "magnetic_order": "none"}, "run_times": {"this_property": ["VASP, r²SCAN ground state with its core levels, 2 runs: 19 s (1 atom, 23×23×23 k-mesh) and 38 s (9 atoms, 968 k-points) on 16 vCPUs (AMD EPYC).", "VASP, r²SCAN ΔSCF core-level binding energy from a ground state and a core-hole run, 2 runs: 5.0 min (27 atoms, 4×4×4 k-mesh) and 9.1 min (54 atoms, 48 k-points) on 16 vCPUs.", "Together these used 4.0 vCPU-hours.", "Its runs, timed or not, include those on its reference."]}}